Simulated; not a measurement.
{"formula": "Ba5Si", "space_group": "C2/m", "property": "Bader charges", "method": {"name": "r²SCAN, with Bader's analysis of the density", "program": "our DFT code", "known_error": "In our tests on over 100 crystals, our DFT code's and VASP's mean charges of an element differed by 0.01 e in the median, and by about 0.3 e at most, in perchlorates, where our DFT code's match a calculation with all the electrons."}, "notes": ["Sites are numbered by element in the order of the structure's list, and are given only where an element's atoms differ by 0.05 e or more.", "A Bader charge is not an oxidation state: in a salt it's usually smaller, and in an alloy it also counts how the atoms share the space.", "Our own script averages the atoms' charges, and gives any maximum of the density on a bond between two like atoms of a non-metal or metalloid to those atoms."], "caution": "Some of these results are doubtful; see the notes after them.", "structure": {"cell": {"a": 15.51, "b": 4.335, "c": 11.121, "beta": 118.27}, "sites": [["Ba", "2a", 0, 0, 0], ["Ba", "4i", 0.3444, 0, 0.2521], ["Ba", "4i", 0.387, 0, 0.6104], ["Si", "2c", 0, 0, 0.5]], "relaxed_in": "r²SCAN", "starting_structure": "a calculated one from the Alexandria database"}, "values": {"mean_charges_e": null}, "ground_state": {"method": "r²SCAN", "program": "our DFT code", "energy_above_hull_meV_per_atom": 70, "magnetic_order": "antiferromagnetic"}, "notes_on_the_results": {"notes": ["A run for this analysis departs from the ground state's: a moment differs by 0.26 μB. So one of the two isn't converged, or they are in different states. For that reason its figures, which follow, don't count as the crystal's values.", "Bader charges, in e, as each element's mean: Ba +0.44 and Si −2.21.", "Where an element's atoms differ, their charges by site are: Ba1 −0.08, Ba2 +0.69 and Ba3 +0.46.", "The atoms' regions have mean volumes, in Å³, of: Ba 55.6 and Si 51.3.", "The remaining notes are on the crystal's structure and ground state.", "DFT often gives a metal weak moments that the real one lacks, so this one's may not be real.", "Against the structure on which the magnetic orders were first compared, the lowest one's relaxation strains the crystal by up to 2.8% and shifts atoms by up to 0.07 Å."]}, "run_times": {"this_property": ["Our DFT code, r²SCAN single point with Bader charges, 2 runs (12 atoms, 144 k-points, spin-polarised): 2.7 to 4.2 min each on 16 vCPUs (AMD EPYC)."]}}